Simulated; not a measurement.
{"formula": "CuAg2Au", "space_group": "P4mm", "property": "optical response and colour of a metal", "method": {"name": "r²SCAN", "program": "dft", "known_error": "In our tests on 21 metals, its reflectance near 633 nm missed the measured one by 4 percentage points in the median, but by 19 to 28 in copper, TiN and AuAl₂, and in an earlier test by 38 in VN."}, "notes": ["The spectrum is that of independent particles, without local fields or spin–orbit coupling. The free electrons' damping isn't calculated, but taken as 0.1 eV. The transitions between bands are smeared by 0.1 eV, and their lifetimes, which would smooth peaks and dips, are left out.", "A reflectance is a flat surface's at normal incidence, and the colour is that of its mirror reflection in daylight. They and ε are means over polarisations. The film is free-standing and has that mean ε, and the sunlight is AM1.5G. The sphere is far smaller than the wavelength, and a value for a range is a mean over photon energy.", "r²SCAN puts the filled d bands of Cu, Ag and Au too high, so any transitions from them begin too low, in a true metal by some tenths of an eV.", "The lowest plasmon is taken as the first energy at which ε₁ rises through zero with an ε₂ under 2, or under 5 if that zero is sharp."], "values": {"unscreened_plasma_energy_of_free_electrons_eV": 8.51, "least_unscreened_plasma_energy_over_polarisations_eV": 7.93, "polarisation_of_plasmon_and_onset": "none, as they are those of the mean ε", "lowest_plasmon_eV": null, "interband_onset_eV": null, "reflectance_percent": {"450 nm": 54, "550 nm": 73, "633 nm": 90, "650 nm": 92}, "permittivity_at_633_nm": {"ε1": -13, "ε2": 2.7}, "interband_ε2": {"0.5 eV": 33, "0.75 eV": 20, "1 eV": 7.7, "1.25 eV": 3.6, "1.5 eV": 2.0, "2 eV": 2.1, "3 eV": 5.2, "5 eV": 4.3}, "plasmonic_quality_−ε1/ε2_at_633_nm": 4.7, "colour_CIELAB": {"L*": 89, "a*": 5, "b*": 18, "C*": 19}, "sunlight_absorbed_by_an_opaque_piece_percent": 17, "daylight_through_a_10_nm_film_percent": 54, "width_of_hyperbolic_range_eV": 0.0, "absorption_of_a_small_sphere_in_water_um2_per_um3": {"400 to 700 nm": 35, "700 to 1350 nm": 0.72}, "mean_interband_ε2_from_800_to_2500_nm": 12}, "structure": {"cell": {"a": 2.889, "c": 7.619}, "sites": [["Cu", "1a", 0, 0, 0], ["Ag", "1a", 0, 0, 0.4995], ["Ag", "1b", 0.5, 0.5, 0.7706], ["Au", "1b", 0.5, 0.5, 0.2244]], "relaxed_in": "r²SCAN", "starting_structure": "a calculated one from the Alexandria database"}, "ground_state": {"method": "r²SCAN", "program": "dft", "energy_above_hull_meV_per_atom": 50, "magnetic_order": "none"}, "notes_on_the_results": {"notes": ["The free electrons' plasma energy is 8.51 eV (8.8 across c and 7.9 along c). The mean ε₁ first rises through zero at 6.98 eV, but with an ε₂ of 2.8 that is too damped to count as a plasmon. With such a loss a zero counts only if its width is under a fifth of its energy, and this one's width is more than that energy. The mean ε has no plasmon up to 23 eV.", "Up to 8 eV, the mean ε₂ of the transitions between bands has a local peak of 6.3 at 3.7 eV. It is already over 1 at 0.3 eV, the lowest energy that is looked at, so no onset is given.", "The absorption of a small sphere of it in water has no strong, clear peak between 0.5 and 5 eV, but rises to 93 μm² per μm³ by 5 eV. The sphere's plasmon needs ε₁ near −3.5 and a small ε₂.", "From 6.88 eV to 7.04 eV, ε₁ is negative for one polarisation and positive for another. But to count as hyperbolic it has to be larger in size than ε₂ in both, and no such range is 0.05 eV wide. Within that stretch it comes nearest at 6.95 eV, where ε is −0.05 + 2.8i across c and 0.05 + 2.8i along c."]}, "run_times": {"this_property": ["r²SCAN single point with independent-particle optics (4 atoms, 968 k-points, 484-point k-mesh for the optics, 60 bands, k·p interpolation between the k-points): 54 s on 4 vCPUs (AMD EPYC)."]}}